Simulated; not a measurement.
{"formula": "LiBaFeF6", "space_group": "P312", "property": "refractive index and optical absorption", "method": {"name": "r²SCAN+U by independent particles, moved to HSE06's gap, without excitons, local fields, phonons or spin–orbit coupling", "program": "dft", "known_error": "We have no test on magnets, and in our tests on 54 other crystals with direct gaps over 1.2 eV, it missed the refractive index measured below the gap by 3% on average."}, "notes": ["In a magnet one shift for all transitions is crude, and those within an ion's own shell, which colour many such crystals, are missing.", "The onsets share the error of HSE06's gap. In our tests on 44 magnetic insulators of 3d metals, HSE06 missed the measured gap, mostly an edge of absorption, by 0.7 eV on average, and was usually too wide.", "Coordinates of k are in the reciprocal axes of the conventional cell.", "The remaining notes are on the crystal's structure and ground state.", "In our tests on five chlorides and bromides, the gap in r²SCAN with a U was up to 1.5 eV too narrow. We have tested no fluoride, whose gap may be several eV too narrow.", "r²SCAN+U can choose the wrong magnetic order, or give one to a crystal that really has none."], "caution": "The crystal's structure or ground state is in some doubt; see the notes after the results.", "values": {"refractive_index_at_long_wavelengths": 1.48, "electronic_permittivity": 2.19, "refractive_index_at_589_nm": 1.49, "refractive_index_at_589_nm_by_polarisation": {"across c": 1.49, "along c": 1.5}, "birefringence_at_long_wavelengths": 0.009, "birefringence_at_589_nm": 0.009, "abbe_number": 61, "onset_of_direct_absorption_at_1_per_μm_eV": 6.37, "onset_above_band_gap_eV": 1.05, "onset_of_direct_absorption_at_10_per_μm_eV": 6.62, "direct_absorption_at_589_nm_per_μm": 0, "efficiency_of_an_ideal_solar_cell_0.5_μm_thick_by_direct_absorption_percent": 0.0}, "structure": {"cell": {"a": 5.256, "c": 5.561}, "sites": [["Li", "1a", 0, 0, 0], ["Ba", "1d", "1/3", "2/3", 0.5], ["Fe", "1e", "2/3", "1/3", 0], ["F", "6l", 0.3451, 0.0551, 0.2009]], "relaxed_in": "r²SCAN+U (U = 2.5 eV on Fe)", "starting_structure": "a calculated one from the Alexandria database"}, "ground_state": {"method": "r²SCAN+U", "program": "dft", "energy_above_hull_meV_per_atom": 16, "magnetic_order": "ferromagnetic", "kind_of_order_is_decided_in_this_method": false}, "notes_on_the_results": {"notes": ["Every transition is moved up by 1.45 eV, which makes the least direct gap 6.33 eV, as in HSE06. The band gap in HSE06 is 5.32 eV, and without a phonon or the flip of a spin nothing is absorbed between the two.", "The transition across r²SCAN+U's least direct gap, at a point near k = (0.12, 0.13, 0.08), is weak: its Kane energy 2|p|²/m is 0.02 eV, as a mean over polarisations (0.02 across c and 0.04 along c). That is summed over the 3 transitions within about 0.03 eV of the lowest. No transition at that point up to 3.0 eV higher has a mean Kane energy of 1 eV.", "The polarisations' onsets lie close together: their spread, from where one reaches 1 per μm to where all do, is 0.02 eV.", "Up to 13 eV, the mean ε₂, smoothed by 0.1 eV, has peaks of 1.7 at 6.9 eV, 1.2 at 7.8 eV, 1.2 at 9.0 eV and 1.7 at 12.0 eV.", "The remaining notes are on the crystal's structure and ground state.", "The magnetic order is undecided, since the lowest states are too close to rank with confidence.", "The gap depends on the order: in r²SCAN+U and on the same k-points, another state, with opposed spins and no net moment, has a gap that is 0.05 eV wider."]}, "run_times": {"this_property": ["HSE06 single point with band energies (9 atoms, 4×4×4 k-mesh, bands at 4 k-points, spin-polarised): 54 s on 16 vCPUs (Intel Xeon).", "r²SCAN+U single point with independent-particle optics (9 atoms, 336 k-points, 77 bands, k·p interpolation between the k-points, spin-polarised): 2.9 min on 4 vCPUs (Intel Xeon).", "r²SCAN+U single point with independent-particle optics (9 atoms, 336 k-points, 1 k-point for the optics, 29 empty bands, spin-polarised): 2.0 min on 4 vCPUs (Intel Xeon).", "Together these used 34 vCPU-minutes."]}}